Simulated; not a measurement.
{"formula": "ErTiGe", "space_group": "P4/nmm", "property": "surface energy and work function", "of": {"face": "(1 0 1)", "termination": "half a plane of Ge, with Ti at 0.88 Å beneath it as cut"}, "method": {"name": "r²SCAN on a slab", "program": "our DFT code", "known_error": "In our r²SCAN tests on four faces of Fe and Ni, work functions were 0.25 to 1.0 eV too low, and Fe's mean surface energy matched measurement; other magnets' are untested."}, "notes": ["The slab was started in the crystal's magnetic order, and no other was tried at the face.", "The surface stress is rough: in our test on one face of a metal, it went from 0.8 to 1.9 N/m with the mesh and the thickness.", "The moments are sizes, for each element's outermost atoms, however deep those lie. Each is within a sphere whose radius is about 0.4 of its atom's shortest bond, so a change in that bond at the face changes the value by that alone.", "The cut leaves half of one plane on each side, and a face that ends in a whole plane can have very different values.", "The slab is bare and stoichiometric. A learned potential (PET-OMat) chose its cut and starting positions, from which r²SCAN relaxed it. A reconstruction may have been missed, and no other thickness was tried.", "The remaining notes are on the crystal's structure and ground state.", "Er is calculated as trivalent, with its 4f electrons held in the core, so their moment and levels are left out. Its PAW file is pslibrary's, regenerated with an added f projector that was set by agreement with VASP.", "r²SCAN can give a metal moments that are too large, or that the real one lacks, and can choose the wrong order."], "caution": "The crystal's structure or ground state is in some doubt; see the notes after the results.", "structure": {"origin_choice": 2, "cell": {"a": 4.015, "c": 7.628}, "sites": [["Er", "2c", 0.25, 0.25, 0.3473], ["Ti", "2a", 0.75, 0.25, 0], ["Ge", "2c", 0.25, 0.25, 0.7535]], "relaxed_in": "r²SCAN", "starting_structure": "a measured one from the Crystallography Open Database", "slab": {"atoms": 18, "thickness_A": 10.7, "surface_cell": {"a": 4.01, "b": 8.62, "gamma": 90.0}}}, "values": {"surface_energy_J_per_m2": 1.76, "work_function_eV": 4.53, "tensile_surface_stress_averaged_over_directions_N_per_m": 0.7, "outer_atoms_move_out_from_slab_middle_A": {"Ge": -0.16}, "moment_within_spheres_of_topmost_atoms_μB": {"Ti": 0.64}, "their_moment_within_spheres_in_the_crystal_μB": {"Ti": 0.72}}, "ground_state": {"method": "r²SCAN", "program": "our DFT code", "energy_above_hull_meV_per_atom": 0, "magnetic_order_without_4f_moments": "ferromagnetic"}, "notes_on_the_results": {"notes": ["The cut breaks 17.3 Er–Ge (2.94 to 3.10 Å), 5.8 Er–Er (3.67 Å), 5.8 Er–Ti (3.32 Å), 5.8 Ti–Ge (2.75 Å) and 5.8 Ti–Ti (2.84 Å) bonds per nm², for the two new faces together.", "Another cut of this face gives 1.78 J/m², as the mean of its two sides.", "The remaining notes are on the crystal's structure and ground state.", "Learned potentials relaxed some other structures of this formula and put them higher, and DFT didn't calculate them, so one may still be lower."]}, "run_times": {"this_property": ["The learned potential PET-OMat, first guess at the structure, which DFT may not use (6 atoms): 12 s on 4 vCPUs (AMD EPYC).", "The learned potential PET-OMat, screening and relaxations of candidate slabs, 3 runs (at most 96 atoms): from 33 s (1 face) to 99 s (12 faces) on 16 vCPUs, summing to 2.8 min.", "Our DFT code, r²SCAN relaxation in a fixed cell, 4 runs (spin-polarised, cell with vacuum): from 16 s (12 atoms, 81 k-points, 4 steps) to 2.9 min (18 atoms, 45 k-points, 6 steps) on 16 vCPUs, summing to 4.7 min.", "Our DFT code, r²SCAN single point, 7 runs (spin-polarised): from 18 s (6 atoms, 1,764 k-points) to 4.3 min (18 atoms, 98 k-points, cell with vacuum) on 16 vCPUs, summing to 9.5 min.", "Together these used 4.6 vCPU-hours.", "These runs were for 4 cuts of its faces together."]}}